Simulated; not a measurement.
{"formula": "K", "space_group": "Im-3m", "property": "sound speeds, the Debye temperature, and rough estimates of the thermal conductivity", "method": {"name": "Christoffel's equation for sound, starting from the crystal as relaxed in r²SCAN+D4", "program": "dft", "run_in": "r²SCAN+D4", "by_quantity": ["Debye temperature, longitudinal speed of sound, transverse speed of sound: r²SCAN+D4, from the elastic constants"], "in_general": "The elastic constants, from strained cells in the ground state's own method, give the speeds and the Debye temperature. Cahill's model gives the conductivity of a glass, and Slack's formula a rough one for the crystal, with no scattering calculated and the anharmonicity guessed from Poisson's ratio. In our test on 51 measured crystals, with r²SCAN's elastic constants, Slack's was typically off by a factor of 2.6, either way. The ground state's own program gives the stresses. Our own scripts fit the elastic constants to them, and apply the published formulas."}, "values": {"longitudinal_sound_speed_of_a_polycrystal_in_km/s": 2.47, "shear_sound_speed_of_a_polycrystal_in_km/s": 1.23, "Debye_mean_of_the_sound_speeds_in_km/s": 1.3, "highest_sound_speed_in_any_direction_in_km/s": 2.86, "lowest_sound_speed_in_any_direction_in_km/s": 0.7, "acoustic_impedance_of_a_polycrystal_in_MRayl": 2.1, "Debye_temperature_from_the_elastic_constants_in_K": 92, "least_lattice_thermal_conductivity_at_300_K_by_Cahill's_model_in_W/(m_K)": 0.15, "lattice_thermal_conductivity_at_300_K_by_Slack's_formula_in_W/(m_K)": null}, "structure": {"cell": {"a": 5.326}, "sites": [["K", "2a", 0, 0, 0]], "relaxed_in": "r²SCAN+D4", "starting_structure": "a measured one from the Crystallography Open Database"}, "notes_on_the_results": {"notes": ["Sound, from the elastic constants by the DFT code's r²SCAN+D4: in a polycrystal 2.47 km/s lengthwise and 1.23 in shear, from a bulk modulus of 3.5 GPa, a shear modulus of 1.3 GPa and a density of 0.86 g/cm³. Its acoustic impedance is 2.1 MRayl.", "The three waves' speeds in km/s are 2.18, 1.75 and 1.75 along a. Over all directions they range from 0.70 to 2.86.", "Debye temperature: 92 K, from a mean speed of 1.30 km/s, which is over the single crystal's directions and weights the slowest waves most.", "Cahill's model gives 0.15 W/(m K) at 300 K for the conductivity that its lattice would have as a glass, which is roughly the least that it could have.", "In r²SCAN+D4 it is a metal, whose electrons carry and scatter heat, so Slack's estimate is left out.", "A scan of these strained cells with the program dftd4 found no sharp step in D4."]}, "run_times": {"this_calculation": ["r²SCAN+D4 relaxation in a fixed cell for the elastic constants, 2 runs (1 atom, 18×18×18 k-mesh, 1 step): 5 to 6 s each on 16 vCPUs (AMD EPYC).", "r²SCAN+D4 relaxation in a fixed cell for the elastic constants (1 atom, 18×18×18 k-mesh, 1 step): 3 s on 4 vCPUs (AMD EPYC).", "dftd4, D4 dispersion coefficients under strain (1 atom): 1 s on 4 vCPUs (Intel Xeon).", "Together these used 3.2 vCPU-minutes."]}}